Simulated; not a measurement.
{"formula": "Ca2Sn", "space_group": "Pnma", "property": "electric field gradients and quadrupole couplings", "method": {"name": "r²SCAN", "program": "dft", "known_error": "In our tests on 74 crystals, 83 quadrupole couplings of various elements lay typically 10% from the measured ones, and within 25% four times in five, though small ones can be far off."}, "notes": ["The gradients are for atoms at rest. Vzz is the tensor's principal value of largest size. A coupling is the size of eQVzz/h, for the isotope's tabulated quadrupole moment Q (Stone, IAEA, INDC(NDS)-0833, 2021). A site's number counts its element's sites in the structure's order.", "Spin–orbit coupling is left out, which can move the gradients at and beside Sn. In our tests it moved some heavy elements' by next to nothing, and Bi's in Bi₂Se₃ by over half.", "The remaining notes are on the crystal's structure and ground state.", "The ground state's two gaps alone don't show whether spin–orbit coupling has inverted the bands."], "caution": "The crystal's structure or ground state is in some doubt; see the notes after the results.", "structure": {"cell": {"a": 7.927, "b": 5.068, "c": 9.532}, "sites": [["Ca", "4c", 0.0217, 0.25, 0.1838], ["Ca", "4c", 0.1574, 0.25, 0.5714], ["Sn", "4c", 0.2507, 0.25, 0.8922]], "relaxed_in": "r²SCAN", "starting_structure": "a calculated one from the Materials Project"}, "values": {"sites": {"Ca1": {"Vzz_1e21_V_per_m2": 0.96, "asymmetry": 0.38, "Vzz_axis": "at 20° to its shortest bond (to Sn)", "isotope": "43Ca", "quadrupole_coupling_size_MHz": 0.943, "highest_NQR_line_MHz": 0.199}, "Ca2": {"Vzz_1e21_V_per_m2": 1.2, "asymmetry": 0.12, "Vzz_axis": "at 69° to its shortest bond (to Sn)", "isotope": "43Ca", "quadrupole_coupling_size_MHz": 1.19, "highest_NQR_line_MHz": 0.254}, "Sn": {"Vzz_1e21_V_per_m2": 2.2, "asymmetry": 0.49}}}, "ground_state": {"method": "r²SCAN", "program": "dft", "energy_above_hull_meV_per_atom": 0, "magnetic_order": "none"}, "notes_on_the_results": {"notes": ["The remaining notes are on the crystal's structure and ground state.", "In r²SCAN, a gap as narrow as this crystal's is often half the real one, or less."]}, "run_times": {"this_property": ["r²SCAN single point with electric field gradients (12 atoms, 108 k-points): 9 s on 4 vCPUs (AMD EPYC)."]}}